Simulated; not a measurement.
{"formula": "Sc2Pd3Si", "space_group": "P6_3/mmc", "property": "optical response and colour of a metal", "method": {"name": "r²SCAN", "program": "dft", "known_error": "In our tests on 21 metals, its reflectance near 633 nm missed the measured one by 4 percentage points in the median, but by 19 to 28 in copper, TiN and AuAl₂, and in an earlier test by 38 in VN."}, "notes": ["The spectrum is that of independent particles, without local fields or spin–orbit coupling. The free electrons' damping isn't calculated, but taken as 0.1 eV. The transitions between bands are smeared by 0.1 eV, and their lifetimes, which would smooth peaks and dips, are left out.", "A reflectance is a flat surface's at normal incidence, and the colour is that of its mirror reflection in daylight. They and ε are means over polarisations. The film is free-standing and has that mean ε, and the sunlight is AM1.5G. The sphere is far smaller than the wavelength, and a value for a range is a mean over photon energy. The dip is the lowest clear local minimum from 390 to 750 nm, and its place is only rough.", "The lowest plasmon is taken as the first energy at which ε₁ rises through zero with an ε₂ under 2, or under 5 if that zero is sharp. The strongest peak of energy loss can lie far higher. Over 8 eV ε₁ often grazes zero, so the plasmon can be many eV wide, and another zero could have counted. Its energy hasn't been tested against measurement."], "structure": {"cell": {"a": 5.348, "c": 7.96}, "sites": [["Sc", "4f", "1/3", "2/3", 0.0552], ["Pd", "6h", 0.8324, 0.6648, 0.25], ["Si", "2a", 0, 0, 0]], "relaxed_in": "r²SCAN", "starting_structure": "a calculated one from the Alexandria database"}, "values": {"unscreened_plasma_energy_of_free_electrons_eV": 3.16, "least_unscreened_plasma_energy_over_polarisations_eV": 2.42, "polarisation_of_plasmon_and_onset": "along c", "lowest_plasmon_eV": 13.75, "interband_onset_eV": null, "reflectance_percent": {"450 nm": 54, "550 nm": 55, "633 nm": 59, "650 nm": 59}, "permittivity_at_633_nm": {"ε1": -2.0, "ε2": 22}, "dip_in_reflectance": {"wavelength_nm": 520, "reflectance_percent": 50}, "interband_ε2": {"0.5 eV": 75, "0.75 eV": 58, "1 eV": 36, "1.25 eV": 29, "1.5 eV": 24, "2 eV": 21, "3 eV": 12, "5 eV": 6.2}, "plasmonic_quality_−ε1/ε2_at_633_nm": 0.09, "colour_CIELAB": {"L*": 79, "a*": 4, "b*": 1, "C*": 5}, "sunlight_absorbed_by_an_opaque_piece_percent": 41, "daylight_through_a_10_nm_film_percent": 25, "width_of_hyperbolic_range_eV": 0.0, "absorption_of_a_small_sphere_in_water_um2_per_um3": {"400 to 700 nm": 16, "700 to 1350 nm": 4.7}, "mean_interband_ε2_from_800_to_2500_nm": 42}, "ground_state": {"method": "r²SCAN", "program": "dft", "energy_above_hull_meV_per_atom": 80, "magnetic_order": "none"}, "notes_on_the_results": {"notes": ["The free electrons' plasma energy is 3.16 eV (2.4 across c and 4.3 along c). The plasmon is given for light polarised along c, where the crystal conducts best. That polarisation's ε₁ first rises through zero at 3.09 eV, but with an ε₂ of 9.4 that is too damped to count as a plasmon. The lowest zero that is sharp, or has little loss, is the plasmon at 13.75 eV.", "Up to 8 eV, the mean ε₂ of the transitions between bands has a local peak of 6.4 at 6.1 eV. For light polarised along c, the ε₂ of the transitions between bands is already over 1 at 0.3 eV, the lowest energy that is looked at, so no onset is given. A clear window, in which it stays under 1 just above the plasmon, is looked for only where the plasmon lies under 5 eV.", "At 633 nm, by axis, ε is 1.1 + 25i across c and −8.3 + 16i along c. Depending on the polarisation, it reflects 57% across c and 62% along c, a contrast of 6 points by the unrounded values.", "The absorption of a small sphere of it in water has no strong, clear peak between 0.5 and 5 eV, but rises to 79 μm² per μm³ by 5 eV. The sphere's plasmon needs ε₁ near −3.5 and a small ε₂.", "From 0.3 eV, the lowest energy that is looked at, to 2.01 eV, ε₁ is negative for one polarisation and positive for another, and that is the widest of several such stretches. But to count as hyperbolic it has to be larger in size than ε₂ in both, and no such range is 0.05 eV wide. Within that stretch it comes nearest at 1.60 eV, where ε is 8.1 + 24i across c and −13 + 23i along c."]}, "run_times": {"this_property": ["r²SCAN single point with independent-particle optics (12 atoms, 384 k-points, 193 bands, k·p interpolation between the k-points): 86 s on 4 vCPUs (Intel Xeon)."]}}